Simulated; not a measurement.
{"formula": "BaF2", "space_group": "Pnma", "property": "dielectric response", "method": {"name": "r²SCAN perturbation theory, at 0 K", "program": "dft", "known_error": "In our tests against measurements, in r²SCAN, electronic permittivities of main-group and closed-shell compounds were typically 4% too high (65 crystals), and static ones under 20 were 4% off (85, mostly measured at room temperature)."}, "notes": ["The indices and the reflectance, at normal incidence, hold well below the gap and above the vibrations, and the polarisability is by Clausius and Mossotti's relation. A single permittivity is a mean over directions, and the single index and the reflectance follow from the mean electronic permittivity. The principal indices are listed lowest first, and the birefringence is their spread.", "Tensors have x along a and y in the plane of a and b, and a Born tensor is that of the atom at its site's listed position, with a row for each direction of the field. An element's sites are numbered in the structure's order.", "The listed frequencies are harmonic, at Γ and transverse, with each degenerate set given once. Stability away from Γ wasn't calculated.", "The remaining notes are on the crystal's structure and ground state.", "A real form can lie above another if it is made at high pressure or temperature. DFT can also misrank two forms, as r²SCAN puts rutile above anatase, and hcp Co above bcc.", "The gap of a halide in r²SCAN is typically 25 to 35% too narrow, by our tests."], "values": {"static_permittivity": 10.6, "electronic_permittivity": 2.46, "ionic_permittivity": 8.19, "refractive_index": 1.57, "principal_refractive_indices": [1.566, 1.566, 1.57], "birefringence": 0.004, "reflectance_below_the_gap": 0.049, "electronic_polarisability_Å3_per_formula_unit": 4.18, "static_permittivity_tensor": [[11.3, 0, 0], [0, 10.5, 0], [0, 0, 10.1]], "electronic_permittivity_tensor": [[2.45, 0, 0], [0, 2.45, 0], [0, 0, 2.47]], "born_charges_e": [{"site": "Ba", "mean": 2.63, "tensor": [[2.58, 0, 0.1], [0, 2.62, 0], [0.11, 0, 2.69]]}, {"site": "F1", "mean": -1.33, "tensor": [[-1.26, 0, 0.08], [0, -1.27, 0], [0.08, 0, -1.46]]}, {"site": "F2", "mean": -1.3, "tensor": [[-1.32, 0, 0.01], [0, -1.34, 0], [-0.01, 0, -1.24]]}], "infrared_active_frequencies_cm-1": [85, 99, 148, 152, 170, 186, 187, 217, 246, 270, 296, 337], "permittivity_that_each_adds": [0.52, 1.18, 2.39, 1.09, 1.21, 0.44, 0.58, 0.12, 0.3, 0.29, 0.06, 0.01], "other_optical_frequencies_cm-1": [43, 66, 74, 82, 108, 137, 148, 153, 154, 156, 169, 176, 184, 227, 230, 240, 248, 257, 263, 263, 316], "highest_polar_longitudinal_frequency_cm-1": 377}, "measured": ["Measured on BaF2 (Fm-3m): electronic permittivity 2.16.", "Measured on BaF2 (Fm-3m): electronic permittivity 2.15.", "Measured on BaF2 (fluorite, Fm-3m): highest zone-centre phonon 240.9 cm⁻¹ (single crystal, 300 K, Raman spectroscopy).", "Measured: refractive index 1.518 (at 589 nm, 9-coordinate polymorph).", "Measured: refractive index 1.518 (PbCl2 type, at 589 nm).", "Measured on BaF2 (fluorite, Fm-3m): static permittivity 7.16 (200 K).", "Measured on BaF2 (Fm-3m): static permittivity 7.32 (292 K, 500 Hz to 100 GHz).", "Measured on BaF2 (fluorite, Fm-3m): static permittivity 7.33 (single crystal, at 1 MHz).", "Measured on BaF2 (Fm-3m): zone-centre LO phonon 326 cm⁻¹ (infrared absorption).", "Measured on BaF2 (fluorite, Fm-3m): zone-centre LO phonon 319 cm⁻¹.", "Measured on BaF2 (fluorite, Fm-3m): zone-centre LO phonon 326 cm⁻¹ (298 K)."], "structure": {"cell": {"a": 6.692, "b": 4.042, "c": 7.929}, "sites": [["Ba", "4c", 0.2492, 0.25, 0.1161], ["F", "4c", 0.3578, 0.25, 0.4308], ["F", "4c", 0.4699, 0.25, 0.8305]], "relaxed_in": "r²SCAN", "starting_structure": "a calculated one from the Materials Project"}, "ground_state": {"method": "r²SCAN", "program": "dft", "energy_above_hull_meV_per_atom": 20, "magnetic_order": "none"}, "notes_on_the_results": {"notes": ["Of the 8.19 that the ions add to the mean permittivity, 2.39 comes from the vibration at 148 cm⁻¹ (kinetic energy 84% F and 16% Ba), 1.21 from that at 170 cm⁻¹ (53% F and 47% Ba) and 1.18 from that at 99 cm⁻¹ (56% F and 44% Ba). The lowest vibration that adds 0.1 or more is at 85 cm⁻¹ (76% Ba and 24% F), and adds 0.52. The polar vibrations' mean frequency, weighted by what each adds and taken over inverse squares, is 138 cm⁻¹.", "The lowest optical vibration's kinetic energy is 87% Ba and 13% F, and the highest one's 97% F.", "The structure's symmetry forbids piezoelectricity.", "The remaining notes are on the crystal's structure and ground state.", "The crystal lies 20 meV per atom above another structure of this formula, a measured one (COD 9009004) in space group Fm-3m."]}, "run_times": {"this_property": ["r²SCAN DFPT Γ-point phonons, permittivity and Born charges with their ground state (12 atoms, 54 k-points, further k-points of its own for the field's response): 25 s on 16 vCPUs (AMD EPYC)."]}}